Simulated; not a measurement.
{"material": "amorphous Zn₀.₇Hf₀.₃O₁.₃ on 4H-SiC", "family": "amorphous insulators on GaN and silicon carbide", "design": {"channel": "4H-SiC", "host": "Zn", "guest": "Hf", "share": 0.3, "nitrogen": 0}, "what": "one periodic stack of amorphous Zn₀.₇Hf₀.₃O₁.₃ and 4H-SiC(0001), with two interfaces", "formula": "Hf15Zn35C120H24O77Si120", "method": "Quenched from the melt with the learned potential PET-MAD, and partly relaxed in r²SCAN with the channel's inner planes held. The barriers use this stack's line-up, HSE06 edges for the channel, and dielectric-dependent PBE0 edges for the vibrating glass. The channel is two mirrored halves, whose backs are capped with hydrogen and face each other across a gap.", "check_against_measurements": {"summary": "Barriers for holes were compared with 18 photoemission values from three groups, mostly of simple oxides on GaN. A change of insulator within one group's values was 0.63 eV off, against 1.03 eV for predicting no change, but among the metal oxides alone it was hardly better than predicting no change. Barriers for electrons failed the same check (1.6 eV off, no better than no change), and oxynitrides, the interface's own dipole and the other properties are unchecked.", "properties": {"barrier for holes": {"bar": "missed, with an error in a change of 0.63 eV, where 0.5 was allowed and predicting no change gives 1.03", "least_change_taken_as_resolved": "0.65 eV"}}, "failed": {"barrier for electrons": "an error in a change of 1.63 eV, against a bar of 0.50 and 1.60 for predicting no change"}}, "known_limit": "Against 12 measured cases on GaN and SiC, ten of this method's conduction edges were within about 0.8 eV, as often high as low. MgO's was about 3 eV too low, and that of an oxide of Al and Ti 1.5 eV too high. So a change in the barrier for electrons between insulators was no better than predicting none.", "caveats": ["By our own rule, a cell is partly crystallised if its cations' strongest Bragg peak is over half a perfect crystal's. Glassy ones have 0.15 to 0.4 of it, and some lie between.", "The hybrid's gaps of these glasses can miss those of real films by about 2 eV either way. Silica's is 9.9 eV against a measured 8.9 (Afanas'ev and Stesmans, 2000), and MgO's barriers on GaN are 2.3 eV for holes and 0.1 for electrons, against a measured 1.2 and 2.8 (Supardan and colleagues, 2019)."], "quench_ps": 14.7, "partly_crystallised": false, "strongest_bragg_peak_of_the_cations": 0.311, "barriers_ev": {"electrons": -0.583, "holes": 1.721}, "r2scan_gap_at_one_k_point_ev": 2.086, "largest_force_left_ev_angstrom": 0.123, "structure_from_learned_potential": {"lattice_angstrom": [[9.228, 5.328, 0.0], [-9.228, 5.328, 0.0], [0.0, 0.0, 45.714]], "sites_fractional": [["Si", 0.9976, 0.4972, 0.6002], ["Si", 0.1681, 0.8347, 0.6007], ["Si", 0.0004, 0.9995, 0.5991], ["Si", 0.1661, 0.3337, 0.5978], ["Si", 0.3352, 0.6663, 0.5995], ["Si", 0.3327, 0.166, 0.6], ["Si", 0.4991, 0.4985, 0.5983], ["Si", 0.6646, 0.8302, 0.5982], ["Si", 0.4997, 0.9961, 0.6008], ["Si", 0.6682, 0.3321, 0.5999], ["Si", 0.8349, 0.6683, 0.5989], ["Si", 0.832, 0.1652, 0.5992], ["C", 0.1662, 0.6659, 0.5872], ["C", 0.3346, 0.9999, 0.5866], ["C", 0.1665, 0.166, 0.5855], ["C", 0.3334, 0.4998, 0.585], ["C", 0.4996, 0.832, 0.5852], ["C", 0.5005, 0.3316, 0.5863], ["C", 0.6664, 0.6651, 0.5851], ["C", 0.8329, 0.9988, 0.586], ["C", 0.6655, 0.1647, 0.5863], ["C", 0.8333, 0.4997, 0.5859], ["C", 0.0021, 0.8343, 0.5859], ["C", 0.998, 0.3319, 0.5854], ["Si", 0.1664, 0.6667, 0.545], ["Si", 0.3336, 1.0, 0.5449], ["Si", 0.1666, 0.1663, 0.5443], ["Si", 0.3334, 0.5003, 0.544], ["Si", 0.4996, 0.8331, 0.5443], ["Si", 0.5001, 0.3328, 0.5446], ["Si", 0.6665, 0.6663, 0.544], ["Si", 0.8333, 0.9999, 0.5444], ["Si", 0.6661, 0.1662, 0.5447], ["Si", 0.8334, 0.4999, 0.5446], ["Si", 0.0007, 0.8336, 0.5445], ["Si", 0.9993, 0.3331, 0.5442], ["C", 0.1667, 0.5, 0.5307], ["C", 0.3333, 0.8333, 0.5307], ["C", 0.1667, 1.0, 0.5307], ["C", 0.3333, 0.3333, 0.5307], ["C", 0.5, 0.6667, 0.5307], ["C", 0.5, 0.1667, 0.5307], ["C", 0.6667, 0.5, 0.5307], ["C", 0.8333, 0.8333, 0.5307], ["C", 0.6667, 1.0, 0.5307], ["C", 0.8333, 0.3333, 0.5307], ["C", 0.0, 0.6667, 0.5307], ["C", 0.0, 0.1667, 0.5307], ["Si", 0.1667, 0.5, 0.4893], ["Si", 0.3333, 0.8333, 0.4893], ["Si", 0.1667, 1.0, 0.4893], ["Si", 0.3333, 0.3333, 0.4893], ["Si", 0.5, 0.6667, 0.4893], ["Si", 0.5, 0.1667, 0.4893], ["Si", 0.6667, 0.5, 0.4893], ["Si", 0.8333, 0.8333, 0.4893], ["Si", 0.6667, 1.0, 0.4893], ["Si", 0.8333, 0.3333, 0.4893], ["Si", 0.0, 0.6667, 0.4893], ["Si", 0.0, 0.1667, 0.4893], ["C", 0.1667, 0.6667, 0.4755], ["C", 0.3333, 0.0, 0.4755], ["C", 0.1667, 0.1667, 0.4755], ["C", 0.3333, 0.5, 0.4755], ["C", 0.5, 0.8333, 0.4755], ["C", 0.5, 0.3333, 0.4755], ["C", 0.6667, 0.6667, 0.4755], ["C", 0.8333, 0.0, 0.4755], ["C", 0.6667, 0.1667, 0.4755], ["C", 0.8333, 0.5, 0.4755], ["C", 0.0, 0.8333, 0.4755], ["C", 0.0, 0.3333, 0.4755], ["Si", 0.1667, 0.6667, 0.4342], ["Si", 0.3333, 0.0, 0.4342], ["Si", 0.1667, 0.1667, 0.4342], ["Si", 0.3333, 0.5, 0.4342], ["Si", 0.5, 0.8333, 0.4342], ["Si", 0.5, 0.3333, 0.4342], ["Si", 0.6667, 0.6667, 0.4342], ["Si", 0.8333, 0.0, 0.4342], ["Si", 0.6667, 0.1667, 0.4342], ["Si", 0.8333, 0.5, 0.4342], ["Si", 0.0, 0.8333, 0.4342], ["Si", 0.0, 0.3333, 0.4342], ["C", 1.0, 0.5, 0.4206], ["C", 0.1667, 0.8333, 0.4206], ["C", 0.0, 0.0, 0.4206], ["C", 0.1667, 0.3333, 0.4206], ["C", 0.3333, 0.6667, 0.4206], ["C", 0.3333, 0.1667, 0.4206], ["C", 0.5, 0.5, 0.4206], ["C", 0.6667, 0.8333, 0.4206], ["C", 0.5, 1.0, 0.4206], ["C", 0.6667, 0.3333, 0.4206], ["C", 0.8333, 0.6667, 0.4206], ["C", 0.8333, 0.1667, 0.4206], ["Si", 1.0, 0.5, 0.3792], ["Si", 0.1667, 0.8333, 0.3792], ["Si", 0.0, 0.0, 0.3792], ["Si", 0.1667, 0.3333, 0.3792], ["Si", 0.3333, 0.6667, 0.3792], ["Si", 0.3333, 0.1667, 0.3792], ["Si", 0.5, 0.5, 0.3792], ["Si", 0.6667, 0.8333, 0.3792], ["Si", 0.5, 1.0, 0.3792], ["Si", 0.6667, 0.3333, 0.3792], ["Si", 0.8333, 0.6667, 0.3792], ["Si", 0.8333, 0.1667, 0.3792], ["C", 0.1667, 0.6667, 0.3654], ["C", 0.3333, 0.0, 0.3654], ["C", 0.1667, 0.1667, 0.3654], ["C", 0.3333, 0.5, 0.3654], ["C", 0.5, 0.8333, 0.3654], ["C", 0.5, 0.3333, 0.3654], ["C", 0.6667, 0.6667, 0.3654], ["C", 0.8333, 0.0, 0.3654], ["C", 0.6667, 0.1667, 0.3654], ["C", 0.8333, 0.5, 0.3654], ["C", 0.0, 0.8333, 0.3654], ["C", 0.0, 0.3333, 0.3654], ["H", 0.1667, 0.6667, 0.342], ["H", 0.3333, 0.0, 0.342], ["H", 0.1667, 0.1667, 0.342], ["H", 0.3333, 0.5, 0.342], ["H", 0.5, 0.8333, 0.342], ["H", 0.5, 0.3333, 0.342], ["H", 0.6667, 0.6667, 0.342], ["H", 0.8333, 0.0, 0.342], ["H", 0.6667, 0.1667, 0.342], ["H", 0.8333, 0.5, 0.342], ["H", 0.0, 0.8333, 0.342], ["H", 0.0, 0.3333, 0.342], ["Si", 0.0025, 0.509, 0.9998], ["Si", 0.167, 0.8398, 0.0], ["Si", 0.9981, 0.0062, 0.9991], ["Si", 0.1664, 0.3374, 0.9996], ["Si", 0.3306, 0.672, 0.9988], ["Si", 0.3298, 0.1694, 1.0], ["Si", 0.4972, 0.5049, 0.0006], ["Si", 0.6655, 0.8388, 0.0004], ["Si", 0.4992, 0.0053, 0.9983], ["Si", 0.6631, 0.338, 0.9999], ["Si", 0.8317, 0.6709, 0.9999], ["Si", 0.8316, 0.1745, 0.001], ["C", 0.1668, 0.6726, 0.014], ["C", 0.3333, 0.0052, 0.0135], ["C", 0.1642, 0.1698, 0.0137], ["C", 0.3313, 0.5049, 0.0133], ["C", 0.4983, 0.837, 0.0128], ["C", 0.497, 0.3372, 0.0133], ["C", 0.665, 0.6709, 0.0139], ["C", 0.8321, 0.0057, 0.0135], ["C", 0.6646, 0.172, 0.0138], ["C", 0.8325, 0.5039, 0.0132], ["C", 0.9984, 0.8388, 0.0129], ["C", 0.0007, 0.3398, 0.0133], ["Si", 0.1669, 0.6676, 0.055], ["Si", 0.3335, 0.0009, 0.0548], ["Si", 0.1661, 0.1669, 0.055], ["Si", 0.3329, 0.501, 0.0549], ["Si", 0.4994, 0.8338, 0.0546], ["Si", 0.4995, 0.3338, 0.055], ["Si", 0.6663, 0.6674, 0.0551], ["Si", 0.8332, 0.0008, 0.055], ["Si", 0.666, 0.1674, 0.055], ["Si", 0.8334, 0.5005, 0.0548], ["Si", 0.9998, 0.8345, 0.0547], ["Si", 0.0003, 0.3347, 0.0549], ["C", 0.1667, 0.5, 0.0687], ["C", 0.3333, 0.8333, 0.0687], ["C", 0.1667, 1.0, 0.0687], ["C", 0.3333, 0.3333, 0.0687], ["C", 0.5, 0.6667, 0.0687], ["C", 0.5, 0.1667, 0.0687], ["C", 0.6667, 0.5, 0.0687], ["C", 0.8333, 0.8333, 0.0687], ["C", 0.6667, 1.0, 0.0687], ["C", 0.8333, 0.3333, 0.0687], ["C", 0.0, 0.6667, 0.0687], ["C", 0.0, 0.1667, 0.0687], ["Si", 0.1667, 0.5, 0.1102], ["Si", 0.3333, 0.8333, 0.1102], ["Si", 0.1667, 1.0, 0.1102], ["Si", 0.3333, 0.3333, 0.1102], ["Si", 0.5, 0.6667, 0.1102], ["Si", 0.5, 0.1667, 0.1102], ["Si", 0.6667, 0.5, 0.1102], ["Si", 0.8333, 0.8333, 0.1102], ["Si", 0.6667, 1.0, 0.1102], ["Si", 0.8333, 0.3333, 0.1102], ["Si", 0.0, 0.6667, 0.1102], ["Si", 0.0, 0.1667, 0.1102], ["C", 0.1667, 0.6667, 0.124], ["C", 0.3333, 0.0, 0.124], ["C", 0.1667, 0.1667, 0.124], ["C", 0.3333, 0.5, 0.124], ["C", 0.5, 0.8333, 0.124], ["C", 0.5, 0.3333, 0.124], ["C", 0.6667, 0.6667, 0.124], ["C", 0.8333, 0.0, 0.124], ["C", 0.6667, 0.1667, 0.124], ["C", 0.8333, 0.5, 0.124], ["C", 0.0, 0.8333, 0.124], ["C", 0.0, 0.3333, 0.124], ["Si", 0.1667, 0.6667, 0.1652], ["Si", 0.3333, 0.0, 0.1652], ["Si", 0.1667, 0.1667, 0.1652], ["Si", 0.3333, 0.5, 0.1652], ["Si", 0.5, 0.8333, 0.1652], ["Si", 0.5, 0.3333, 0.1652], ["Si", 0.6667, 0.6667, 0.1652], ["Si", 0.8333, 0.0, 0.1652], ["Si", 0.6667, 0.1667, 0.1652], ["Si", 0.8333, 0.5, 0.1652], ["Si", 0.0, 0.8333, 0.1652], ["Si", 0.0, 0.3333, 0.1652], ["C", 1.0, 0.5, 0.1789], ["C", 0.1667, 0.8333, 0.1789], ["C", 0.0, 0.0, 0.1789], ["C", 0.1667, 0.3333, 0.1789], ["C", 0.3333, 0.6667, 0.1789], ["C", 0.3333, 0.1667, 0.1789], ["C", 0.5, 0.5, 0.1789], ["C", 0.6667, 0.8333, 0.1789], ["C", 0.5, 1.0, 0.1789], ["C", 0.6667, 0.3333, 0.1789], ["C", 0.8333, 0.6667, 0.1789], ["C", 0.8333, 0.1667, 0.1789], ["Si", 1.0, 0.5, 0.2203], ["Si", 0.1667, 0.8333, 0.2203], ["Si", 0.0, 0.0, 0.2203], ["Si", 0.1667, 0.3333, 0.2203], ["Si", 0.3333, 0.6667, 0.2203], ["Si", 0.3333, 0.1667, 0.2203], ["Si", 0.5, 0.5, 0.2203], ["Si", 0.6667, 0.8333, 0.2203], ["Si", 0.5, 1.0, 0.2203], ["Si", 0.6667, 0.3333, 0.2203], ["Si", 0.8333, 0.6667, 0.2203], ["Si", 0.8333, 0.1667, 0.2203], ["C", 0.1667, 0.6667, 0.2341], ["C", 0.3333, 0.0, 0.2341], ["C", 0.1667, 0.1667, 0.2341], ["C", 0.3333, 0.5, 0.2341], ["C", 0.5, 0.8333, 0.2341], ["C", 0.5, 0.3333, 0.2341], ["C", 0.6667, 0.6667, 0.2341], ["C", 0.8333, 0.0, 0.2341], ["C", 0.6667, 0.1667, 0.2341], ["C", 0.8333, 0.5, 0.2341], ["C", 0.0, 0.8333, 0.2341], ["C", 0.0, 0.3333, 0.2341], ["H", 0.1667, 0.6667, 0.2575], ["H", 0.3333, 0.0, 0.2575], ["H", 0.1667, 0.1667, 0.2575], ["H", 0.3333, 0.5, 0.2575], ["H", 0.5, 0.8333, 0.2575], ["H", 0.5, 0.3333, 0.2575], ["H", 0.6667, 0.6667, 0.2575], ["H", 0.8333, 0.0, 0.2575], ["H", 0.6667, 0.1667, 0.2575], ["H", 0.8333, 0.5, 0.2575], ["H", 0.0, 0.8333, 0.2575], ["H", 0.0, 0.3333, 0.2575], ["O", 0.9894, 0.4815, 0.636], ["O", 0.8299, 0.4912, 0.6894], ["O", 0.0096, 0.053, 0.8111], ["O", 0.8277, 0.7316, 0.8012], ["O", 0.9974, 0.1785, 0.9146], ["Hf", 0.52, 0.6687, 0.665], ["O", 0.9468, 0.2799, 0.773], ["O", 0.501, 0.9818, 0.6362], ["O", 0.9976, 0.3115, 0.6845], ["O", 0.4763, 0.1757, 0.905], ["O", 0.5044, 0.0093, 0.9637], ["Hf", 0.6291, 0.6949, 0.7695], ["O", 0.001, 0.0004, 0.6356], ["O", 0.6774, 0.5523, 0.9044], ["Hf", 0.3051, 0.6059, 0.7179], ["O", 0.3298, 0.2103, 0.8525], ["Zn", 0.6901, 0.5035, 0.6552], ["Zn", 0.4868, 0.309, 0.7685], ["Zn", 0.684, 0.5402, 0.8199], ["O", 0.8508, 0.3852, 0.9057], ["Hf", 0.182, 0.0049, 0.6669], ["O", 0.1662, 0.1728, 0.6834], ["O", 0.7101, 0.0584, 0.8041], ["O", 0.2947, 0.1692, 0.7864], ["O", 0.5633, 0.219, 0.7962], ["O", 0.6592, 0.3426, 0.9637], ["O", 0.7466, 0.4319, 0.8444], ["O", 0.7588, 0.9158, 0.6884], ["Zn", 0.3605, 0.0607, 0.8107], ["Zn", 0.6076, 0.8987, 0.7224], ["O", 0.0583, 0.5626, 0.8033], ["O", 0.9978, 0.694, 0.9132], ["Zn", 0.2082, 0.221, 0.82], ["Zn", 0.3371, 0.8414, 0.6641], ["O", 0.6864, 0.0472, 0.9084], ["Zn", 0.087, 0.2407, 0.7153], ["Zn", 0.5074, 0.1336, 0.711], ["O", 0.3217, 0.1736, 0.9639], ["O", 0.2327, 0.4097, 0.8084], ["Hf", 0.1349, 0.4559, 0.7767], ["O", 0.6733, 0.155, 0.6879], ["O", 0.4965, 0.4975, 0.6344], ["O", 0.4823, 0.0452, 0.8495], ["Zn", 0.3016, 0.853, 0.7589], ["Zn", 0.8404, 0.8272, 0.6605], ["O", 0.8178, 0.6698, 0.9643], ["O", 0.3405, 0.6951, 0.848], ["O", 0.3336, 0.0002, 0.6888], ["Zn", 0.3583, 0.7029, 0.89], ["Zn", 0.7619, 0.0912, 0.8684], ["Zn", 0.9348, 0.4191, 0.8335], ["Zn", 0.3216, 0.3345, 0.6586], ["Hf", 0.8533, 0.5464, 0.8847], ["Hf", 0.8799, 0.076, 0.7825], ["O", 0.5357, 0.5479, 0.8509], ["Zn", 0.5978, 0.087, 0.7753], ["O", 0.0076, 0.5191, 0.9635], ["O", 0.8302, 0.182, 0.9649], ["O", 0.6451, 0.6057, 0.6839], ["Hf", 0.6649, 0.6641, 0.9394], ["O", 0.2217, 0.6474, 0.7533], ["O", 0.3429, 0.6638, 0.6354], ["Hf", 0.1872, 0.7275, 0.8315], ["O", 0.3159, 0.666, 0.9628], ["O", 0.1684, 0.8363, 0.9646], ["O", 0.5617, 0.4964, 0.7859], ["Hf", 0.3227, 0.0429, 0.877], ["O", 0.9992, 0.848, 0.6883], ["O", 0.3223, 0.1682, 0.6359], ["O", 0.3412, 0.8726, 0.8012], ["O", 0.6597, 0.8212, 0.6343], ["Hf", 0.1681, 0.1758, 0.9348], ["Zn", 0.0062, 0.1711, 0.6565], ["Zn", 0.9678, 0.8722, 0.8306], ["O", 0.6782, 0.8438, 0.9638], ["O", 0.8017, 0.8497, 0.9132], ["Zn", 0.9437, 0.735, 0.7691], ["O", 0.5278, 0.7364, 0.8006], ["Zn", 0.5334, 0.8946, 0.8242], ["O", 0.7912, 0.6872, 0.7399], ["O", 0.2032, 0.41, 0.7379], ["O", 0.4993, 0.671, 0.736], ["Zn", 0.0106, 0.6745, 0.6913], ["O", 0.4983, 0.5132, 0.964], ["O", 0.1664, 0.9014, 0.8435], ["O", 0.922, 0.2659, 0.8563], ["O", 0.031, 0.5963, 0.8598], ["O", 0.6806, 0.3369, 0.636], ["O", 0.9973, 0.0239, 0.9627], ["Zn", 0.161, 0.5037, 0.6586], ["Zn", 0.4034, 0.5717, 0.824], ["Zn", 0.9839, 0.8597, 0.9018], ["O", 0.1761, 0.6524, 0.6887], ["Zn", 0.6185, 0.2342, 0.8371], ["O", 0.8615, 0.7509, 0.8645], ["Hf", 0.8157, 0.0289, 0.9359], ["O", 0.1256, 0.8611, 0.7543], ["O", 0.4977, 0.9866, 0.7413], ["Zn", 0.8312, 0.3553, 0.9463], ["Zn", 0.3164, 0.5055, 0.9383], ["O", 0.1856, 0.5376, 0.9103], ["O", 0.5437, 0.3138, 0.7286], ["Zn", 0.5028, 0.0175, 0.9232], ["O", 0.3413, 0.3495, 0.9152], ["Hf", 0.664, 0.7309, 0.8754], ["Zn", 0.1527, 0.0483, 0.7601], ["Zn", 0.8755, 0.8875, 0.7206], ["Zn", 0.6828, 0.5063, 0.7178], ["O", 0.7406, 0.9142, 0.7555], ["Hf", 0.8287, 0.3254, 0.6683], ["O", 0.0079, 0.0752, 0.7421], ["O", 0.1651, 0.3374, 0.6336], ["Zn", 0.4939, 0.2928, 0.9385], ["O", 0.3158, 0.8554, 0.9047], ["O", 0.3333, 0.4988, 0.6817], ["O", 0.8305, 0.1638, 0.6356], ["O", 0.4645, 0.7933, 0.6891], ["O", 0.1614, 0.0322, 0.9042], ["O", 0.6674, 0.8936, 0.8559], ["Hf", 0.1604, 0.6957, 0.9356], ["O", 0.8352, 0.6752, 0.6344], ["Zn", 0.6624, 0.0008, 0.662], ["Zn", 0.0179, 0.3587, 0.894], ["Zn", 0.4312, 0.3827, 0.8777], ["O", 0.5119, 0.6772, 0.9081], ["O", 0.1751, 0.8486, 0.6367], ["O", 0.1746, 0.3355, 0.9638]]}, "structure_after_r2scan": {"lattice_angstrom": [[9.228, 5.328, 0.0], [-9.228, 5.328, 0.0], [0.0, 0.0, 45.714]], "sites_fractional": [["Si", 0.9976, 0.4951, 0.6004], ["Si", 0.1679, 0.8323, 0.6006], ["Si", 0.0005, 0.9974, 0.5992], ["Si", 0.166, 0.3315, 0.5979], ["Si", 0.3352, 0.664, 0.5996], ["Si", 0.3328, 0.1637, 0.6], ["Si", 0.4991, 0.4962, 0.5982], ["Si", 0.6647, 0.8284, 0.5984], ["Si", 0.4997, 0.9942, 0.601], ["Si", 0.6681, 0.3298, 0.6001], ["Si", 0.8349, 0.6663, 0.599], ["Si", 0.8322, 0.1632, 0.5992], ["C", 0.1662, 0.6639, 0.5873], ["C", 0.3346, 0.998, 0.5867], ["C", 0.1666, 0.1643, 0.5856], ["C", 0.3333, 0.4978, 0.5851], ["C", 0.4997, 0.8303, 0.5854], ["C", 0.5006, 0.3297, 0.5864], ["C", 0.6665, 0.6636, 0.5852], ["C", 0.8329, 0.9968, 0.5861], ["C", 0.6656, 0.1629, 0.5865], ["C", 0.8333, 0.498, 0.5861], ["C", 0.0019, 0.8323, 0.5859], ["C", 0.9983, 0.3302, 0.5855], ["Si", 0.1664, 0.6662, 0.5451], ["Si", 0.3337, 0.9996, 0.545], ["Si", 0.1666, 0.1659, 0.5444], ["Si", 0.3334, 0.4999, 0.5441], ["Si", 0.4997, 0.8328, 0.5444], ["Si", 0.5001, 0.3323, 0.5446], ["Si", 0.6664, 0.6659, 0.5442], ["Si", 0.8333, 0.9995, 0.5445], ["Si", 0.6661, 0.1658, 0.5448], ["Si", 0.8334, 0.4995, 0.5447], ["Si", 0.0007, 0.8333, 0.5445], ["Si", 0.9993, 0.3327, 0.5443], ["C", 0.1667, 0.5, 0.5307], ["C", 0.3333, 0.8333, 0.5307], ["C", 0.1667, 1.0, 0.5307], ["C", 0.3333, 0.3333, 0.5307], ["C", 0.5, 0.6667, 0.5307], ["C", 0.5, 0.1667, 0.5307], ["C", 0.6667, 0.5, 0.5307], ["C", 0.8333, 0.8333, 0.5307], ["C", 0.6667, 1.0, 0.5307], ["C", 0.8333, 0.3333, 0.5307], ["C", 0.0, 0.6667, 0.5307], ["C", 0.0, 0.1667, 0.5307], ["Si", 0.1667, 0.5, 0.4893], ["Si", 0.3333, 0.8333, 0.4893], ["Si", 0.1667, 1.0, 0.4893], ["Si", 0.3333, 0.3333, 0.4893], ["Si", 0.5, 0.6667, 0.4893], ["Si", 0.5, 0.1667, 0.4893], ["Si", 0.6667, 0.5, 0.4893], ["Si", 0.8333, 0.8333, 0.4893], ["Si", 0.6667, 1.0, 0.4893], ["Si", 0.8333, 0.3333, 0.4893], ["Si", 0.0, 0.6667, 0.4893], ["Si", 0.0, 0.1667, 0.4893], ["C", 0.1667, 0.6667, 0.4755], ["C", 0.3333, 0.0, 0.4755], ["C", 0.1667, 0.1667, 0.4755], ["C", 0.3333, 0.5, 0.4755], ["C", 0.5, 0.8333, 0.4755], ["C", 0.5, 0.3333, 0.4755], ["C", 0.6667, 0.6667, 0.4755], ["C", 0.8333, 0.0, 0.4755], ["C", 0.6667, 0.1667, 0.4755], ["C", 0.8333, 0.5, 0.4755], ["C", 0.0, 0.8333, 0.4755], ["C", 0.0, 0.3333, 0.4755], ["Si", 0.1667, 0.6667, 0.4342], ["Si", 0.3333, 0.0, 0.4342], ["Si", 0.1667, 0.1667, 0.4342], ["Si", 0.3333, 0.5, 0.4342], ["Si", 0.5, 0.8333, 0.4342], ["Si", 0.5, 0.3333, 0.4342], ["Si", 0.6667, 0.6667, 0.4342], ["Si", 0.8333, 0.0, 0.4342], ["Si", 0.6667, 0.1667, 0.4342], ["Si", 0.8333, 0.5, 0.4342], ["Si", 0.0, 0.8333, 0.4342], ["Si", 0.0, 0.3333, 0.4342], ["C", 1.0, 0.5, 0.4206], ["C", 0.1667, 0.8333, 0.4206], ["C", 0.0, 0.0, 0.4206], ["C", 0.1667, 0.3333, 0.4206], ["C", 0.3333, 0.6667, 0.4206], ["C", 0.3333, 0.1667, 0.4206], ["C", 0.5, 0.5, 0.4206], ["C", 0.6667, 0.8333, 0.4206], ["C", 0.5, 1.0, 0.4206], ["C", 0.6667, 0.3333, 0.4206], ["C", 0.8333, 0.6667, 0.4206], ["C", 0.8333, 0.1667, 0.4206], ["Si", 1.0, 0.5, 0.3792], ["Si", 0.1667, 0.8333, 0.3792], ["Si", 0.0, 0.0, 0.3792], ["Si", 0.1667, 0.3333, 0.3792], ["Si", 0.3333, 0.6667, 0.3792], ["Si", 0.3333, 0.1667, 0.3792], ["Si", 0.5, 0.5, 0.3792], ["Si", 0.6667, 0.8333, 0.3792], ["Si", 0.5, 1.0, 0.3792], ["Si", 0.6667, 0.3333, 0.3792], ["Si", 0.8333, 0.6667, 0.3792], ["Si", 0.8333, 0.1667, 0.3792], ["C", 0.1667, 0.6667, 0.3654], ["C", 0.3333, 0.0, 0.3654], ["C", 0.1667, 0.1667, 0.3654], ["C", 0.3333, 0.5, 0.3654], ["C", 0.5, 0.8333, 0.3654], ["C", 0.5, 0.3333, 0.3654], ["C", 0.6667, 0.6667, 0.3654], ["C", 0.8333, 0.0, 0.3654], ["C", 0.6667, 0.1667, 0.3654], ["C", 0.8333, 0.5, 0.3654], ["C", 0.0, 0.8333, 0.3654], ["C", 0.0, 0.3333, 0.3654], ["H", 0.1667, 0.6667, 0.342], ["H", 0.3333, 0.0, 0.342], ["H", 0.1667, 0.1667, 0.342], ["H", 0.3333, 0.5, 0.342], ["H", 0.5, 0.8333, 0.342], ["H", 0.5, 0.3333, 0.342], ["H", 0.6667, 0.6667, 0.342], ["H", 0.8333, 0.0, 0.342], ["H", 0.6667, 0.1667, 0.342], ["H", 0.8333, 0.5, 0.342], ["H", 0.0, 0.8333, 0.342], ["H", 0.0, 0.3333, 0.342], ["Si", 0.0029, 0.5053, 0.0001], ["Si", 0.1683, 0.8363, 0.0001], ["Si", 0.9996, 0.0033, 0.9995], ["Si", 0.1676, 0.3343, 0.9997], ["Si", 0.3316, 0.6688, 0.9992], ["Si", 0.3308, 0.1661, 0.0004], ["Si", 0.4983, 0.5023, 0.0009], ["Si", 0.6666, 0.8357, 0.0005], ["Si", 0.5004, 0.0024, 0.9985], ["Si", 0.6642, 0.3352, 0.0], ["Si", 0.8333, 0.6681, 0.0003], ["Si", 0.8322, 0.1708, 0.0011], ["C", 0.1674, 0.6696, 0.0141], ["C", 0.3342, 0.0022, 0.0136], ["C", 0.1655, 0.1674, 0.0139], ["C", 0.3323, 0.5022, 0.0135], ["C", 0.4995, 0.8345, 0.0129], ["C", 0.498, 0.3349, 0.0134], ["C", 0.6662, 0.6685, 0.014], ["C", 0.8331, 0.0028, 0.0135], ["C", 0.6656, 0.1695, 0.0138], ["C", 0.8334, 0.5012, 0.0134], ["C", 0.0001, 0.8363, 0.0129], ["C", 0.0015, 0.3366, 0.0133], ["Si", 0.1669, 0.667, 0.055], ["Si", 0.3336, 0.0002, 0.0548], ["Si", 0.1662, 0.1664, 0.055], ["Si", 0.333, 0.5004, 0.0549], ["Si", 0.4996, 0.8332, 0.0546], ["Si", 0.4996, 0.3332, 0.055], ["Si", 0.6663, 0.6669, 0.0552], ["Si", 0.8333, 0.0003, 0.055], ["Si", 0.6661, 0.1669, 0.0549], ["Si", 0.8334, 0.4999, 0.0549], ["Si", 0.0002, 0.834, 0.0547], ["Si", 0.0005, 0.334, 0.0549], ["C", 0.1667, 0.5, 0.0687], ["C", 0.3333, 0.8333, 0.0687], ["C", 0.1667, 1.0, 0.0687], ["C", 0.3333, 0.3333, 0.0687], ["C", 0.5, 0.6667, 0.0687], ["C", 0.5, 0.1667, 0.0687], ["C", 0.6667, 0.5, 0.0687], ["C", 0.8333, 0.8333, 0.0687], ["C", 0.6667, 1.0, 0.0687], ["C", 0.8333, 0.3333, 0.0687], ["C", 0.0, 0.6667, 0.0687], ["C", 0.0, 0.1667, 0.0687], ["Si", 0.1667, 0.5, 0.1102], ["Si", 0.3333, 0.8333, 0.1102], ["Si", 0.1667, 1.0, 0.1102], ["Si", 0.3333, 0.3333, 0.1102], ["Si", 0.5, 0.6667, 0.1102], ["Si", 0.5, 0.1667, 0.1102], ["Si", 0.6667, 0.5, 0.1102], ["Si", 0.8333, 0.8333, 0.1102], ["Si", 0.6667, 1.0, 0.1102], ["Si", 0.8333, 0.3333, 0.1102], ["Si", 0.0, 0.6667, 0.1102], ["Si", 0.0, 0.1667, 0.1102], ["C", 0.1667, 0.6667, 0.124], ["C", 0.3333, 0.0, 0.124], ["C", 0.1667, 0.1667, 0.124], ["C", 0.3333, 0.5, 0.124], ["C", 0.5, 0.8333, 0.124], ["C", 0.5, 0.3333, 0.124], ["C", 0.6667, 0.6667, 0.124], ["C", 0.8333, 0.0, 0.124], ["C", 0.6667, 0.1667, 0.124], ["C", 0.8333, 0.5, 0.124], ["C", 0.0, 0.8333, 0.124], ["C", 0.0, 0.3333, 0.124], ["Si", 0.1667, 0.6667, 0.1652], ["Si", 0.3333, 0.0, 0.1652], ["Si", 0.1667, 0.1667, 0.1652], ["Si", 0.3333, 0.5, 0.1652], ["Si", 0.5, 0.8333, 0.1652], ["Si", 0.5, 0.3333, 0.1652], ["Si", 0.6667, 0.6667, 0.1652], ["Si", 0.8333, 0.0, 0.1652], ["Si", 0.6667, 0.1667, 0.1652], ["Si", 0.8333, 0.5, 0.1652], ["Si", 0.0, 0.8333, 0.1652], ["Si", 0.0, 0.3333, 0.1652], ["C", 1.0, 0.5, 0.1789], ["C", 0.1667, 0.8333, 0.1789], ["C", 0.0, 0.0, 0.1789], ["C", 0.1667, 0.3333, 0.1789], ["C", 0.3333, 0.6667, 0.1789], ["C", 0.3333, 0.1667, 0.1789], ["C", 0.5, 0.5, 0.1789], ["C", 0.6667, 0.8333, 0.1789], ["C", 0.5, 1.0, 0.1789], ["C", 0.6667, 0.3333, 0.1789], ["C", 0.8333, 0.6667, 0.1789], ["C", 0.8333, 0.1667, 0.1789], ["Si", 1.0, 0.5, 0.2203], ["Si", 0.1667, 0.8333, 0.2203], ["Si", 0.0, 0.0, 0.2203], ["Si", 0.1667, 0.3333, 0.2203], ["Si", 0.3333, 0.6667, 0.2203], ["Si", 0.3333, 0.1667, 0.2203], ["Si", 0.5, 0.5, 0.2203], ["Si", 0.6667, 0.8333, 0.2203], ["Si", 0.5, 1.0, 0.2203], ["Si", 0.6667, 0.3333, 0.2203], ["Si", 0.8333, 0.6667, 0.2203], ["Si", 0.8333, 0.1667, 0.2203], ["C", 0.1667, 0.6667, 0.2341], ["C", 0.3333, 0.0, 0.2341], ["C", 0.1667, 0.1667, 0.2341], ["C", 0.3333, 0.5, 0.2341], ["C", 0.5, 0.8333, 0.2341], ["C", 0.5, 0.3333, 0.2341], ["C", 0.6667, 0.6667, 0.2341], ["C", 0.8333, 0.0, 0.2341], ["C", 0.6667, 0.1667, 0.2341], ["C", 0.8333, 0.5, 0.2341], ["C", 0.0, 0.8333, 0.2341], ["C", 0.0, 0.3333, 0.2341], ["H", 0.1667, 0.6667, 0.2575], ["H", 0.3333, 0.0, 0.2575], ["H", 0.1667, 0.1667, 0.2575], ["H", 0.3333, 0.5, 0.2575], ["H", 0.5, 0.8333, 0.2575], ["H", 0.5, 0.3333, 0.2575], ["H", 0.6667, 0.6667, 0.2575], ["H", 0.8333, 0.0, 0.2575], ["H", 0.6667, 0.1667, 0.2575], ["H", 0.8333, 0.5, 0.2575], ["H", 0.0, 0.8333, 0.2575], ["H", 0.0, 0.3333, 0.2575], ["O", 0.9892, 0.4779, 0.6362], ["O", 0.8317, 0.4852, 0.6896], ["O", 0.0142, 0.0419, 0.8116], ["O", 0.834, 0.7178, 0.8013], ["O", 1.0, 0.1704, 0.9149], ["Hf", 0.5205, 0.6615, 0.6646], ["O", 0.9512, 0.2682, 0.7734], ["O", 0.5009, 0.9783, 0.6365], ["O", 0.9981, 0.3063, 0.685], ["O", 0.478, 0.1648, 0.9054], ["O", 0.5061, 0.0054, 0.9639], ["Hf", 0.6316, 0.6821, 0.7691], ["O", 0.0018, 0.9971, 0.6358], ["O", 0.6817, 0.5441, 0.9049], ["Hf", 0.3059, 0.5957, 0.7177], ["O", 0.3325, 0.2021, 0.8534], ["Zn", 0.6946, 0.5006, 0.6553], ["Zn", 0.4908, 0.2964, 0.7689], ["Zn", 0.6887, 0.5281, 0.8198], ["O", 0.8547, 0.3769, 0.906], ["Hf", 0.184, 0.9992, 0.6666], ["O", 0.1667, 0.166, 0.6834], ["O", 0.7159, 0.0481, 0.8043], ["O", 0.2999, 0.1536, 0.7868], ["O", 0.5688, 0.2072, 0.7966], ["O", 0.6609, 0.3391, 0.9639], ["O", 0.7523, 0.4212, 0.8445], ["O", 0.7656, 0.9147, 0.6891], ["Zn", 0.3665, 0.0461, 0.8108], ["Zn", 0.6136, 0.8897, 0.7224], ["O", 0.0642, 0.5503, 0.8037], ["O", 0.999, 0.6837, 0.9135], ["Zn", 0.2148, 0.2089, 0.82], ["Zn", 0.3389, 0.8349, 0.664], ["O", 0.6894, 0.0397, 0.9086], ["Zn", 0.0867, 0.2303, 0.7154], ["Zn", 0.5086, 0.1235, 0.7108], ["O", 0.3224, 0.1673, 0.9643], ["O", 0.2377, 0.3972, 0.8082], ["Hf", 0.1392, 0.4439, 0.7766], ["O", 0.676, 0.1491, 0.688], ["O", 0.4973, 0.4939, 0.6344], ["O", 0.4832, 0.0348, 0.8496], ["Zn", 0.3084, 0.8415, 0.759], ["Zn", 0.8433, 0.8257, 0.6604], ["O", 0.821, 0.6654, 0.9648], ["O", 0.3438, 0.6816, 0.8483], ["O", 0.3321, 0.9909, 0.6893], ["Zn", 0.3589, 0.6911, 0.8902], ["Zn", 0.7681, 0.0834, 0.8688], ["Zn", 0.9416, 0.4106, 0.834], ["Zn", 0.3213, 0.3279, 0.6582], ["Hf", 0.8563, 0.5369, 0.8849], ["Hf", 0.8856, 0.0651, 0.7827], ["O", 0.5415, 0.5378, 0.8512], ["Zn", 0.6069, 0.079, 0.775], ["O", 0.0079, 0.5132, 0.9639], ["O", 0.8308, 0.175, 0.9649], ["O", 0.6455, 0.5999, 0.6842], ["Hf", 0.6694, 0.658, 0.9399], ["O", 0.2235, 0.6353, 0.7535], ["O", 0.3435, 0.6603, 0.6357], ["Hf", 0.1921, 0.7155, 0.8316], ["O", 0.3174, 0.6609, 0.9632], ["O", 0.1709, 0.8298, 0.9647], ["O", 0.5644, 0.4844, 0.786], ["Hf", 0.3246, 0.0335, 0.8776], ["O", 0.0009, 0.8422, 0.6884], ["O", 0.3233, 0.1634, 0.636], ["O", 0.3475, 0.8586, 0.8015], ["O", 0.6602, 0.8184, 0.6347], ["Hf", 0.171, 0.1692, 0.9351], ["Zn", 0.0071, 0.1669, 0.6566], ["Zn", 0.9726, 0.8599, 0.8306], ["O", 0.6809, 0.8385, 0.9639], ["O", 0.8047, 0.842, 0.9133], ["Zn", 0.9482, 0.7213, 0.7688], ["O", 0.5366, 0.7256, 0.8011], ["Zn", 0.5395, 0.8836, 0.8243], ["O", 0.7945, 0.676, 0.74], ["O", 0.207, 0.3992, 0.7379], ["O", 0.4996, 0.661, 0.7365], ["Zn", 0.0134, 0.6687, 0.6906], ["O", 0.5003, 0.5113, 0.9643], ["O", 0.1722, 0.8907, 0.8438], ["O", 0.9285, 0.2582, 0.857], ["O", 0.0364, 0.588, 0.8604], ["O", 0.6802, 0.3324, 0.6363], ["O", 0.9997, 0.0195, 0.9631], ["Zn", 0.1618, 0.4992, 0.6585], ["Zn", 0.4086, 0.5596, 0.8239], ["Zn", 0.9862, 0.85, 0.9016], ["O", 0.1792, 0.6467, 0.689], ["Zn", 0.6238, 0.2232, 0.8374], ["O", 0.8651, 0.7415, 0.8647], ["Hf", 0.8184, 0.022, 0.9362], ["O", 0.1315, 0.8494, 0.7548], ["O", 0.5037, 0.9776, 0.7414], ["Zn", 0.8318, 0.3484, 0.9465], ["Zn", 0.3223, 0.5003, 0.939], ["O", 0.1889, 0.5288, 0.9112], ["O", 0.5451, 0.3031, 0.7288], ["Zn", 0.5042, 0.0061, 0.9235], ["O", 0.3472, 0.3417, 0.9159], ["Hf", 0.6673, 0.7223, 0.8755], ["Zn", 0.1574, 0.0365, 0.7599], ["Zn", 0.8797, 0.8778, 0.7206], ["Zn", 0.6824, 0.4958, 0.7173], ["O", 0.7452, 0.9023, 0.7561], ["Hf", 0.8301, 0.3197, 0.6681], ["O", 0.0121, 0.0649, 0.7426], ["O", 0.1652, 0.3339, 0.6339], ["Zn", 0.4946, 0.2815, 0.9388], ["O", 0.3175, 0.8455, 0.9048], ["O", 0.3346, 0.4911, 0.6817], ["O", 0.8315, 0.1603, 0.6357], ["O", 0.4683, 0.7869, 0.6893], ["O", 0.1638, 0.0231, 0.9048], ["O", 0.6732, 0.8863, 0.8561], ["Hf", 0.1622, 0.688, 0.9362], ["O", 0.8355, 0.6726, 0.6346], ["Zn", 0.663, 0.9948, 0.6618], ["Zn", 0.023, 0.3514, 0.8946], ["Zn", 0.4352, 0.3748, 0.8782], ["O", 0.5154, 0.6698, 0.9082], ["O", 0.1744, 0.8441, 0.6367], ["O", 0.1773, 0.3299, 0.9639]]}, "definitions": "The barrier for holes is the channel's valence edge less the insulator's, and that for electrons is the insulator's conduction edge less the channel's. By our own rule, the glass's valence edge passes over one filled level for every 20 anions, which in oxides usually puts it 0.2 to 0.7 eV under the highest, and with nitrogen can put it further. Its conduction edge passes over up to as many empty levels that are spread over fewer than ten atoms.", "run_times": ["r²SCAN and HSE06 on the channel's crystal (8 atoms): 8 s on 16 vCPUs (Intel Xeon).", "melt, quench and vibrations of the glass with PET-MAD, 6 runs (122 atoms): 1,444 to 3,245 s each on 4 vCPUs (AMD EPYC, Intel Xeon).", "r²SCAN relaxation of the glass in the DFT code, 6 runs (122 atoms): 225 to 778 s each on 16 vCPUs (Intel Xeon).", "levels of the glass in the DFT code, once with HSE06 and twice with dielectric-dependent PBE0, 6 runs (122 atoms): 836 to 1,852 s each on 16 vCPUs (Intel Xeon).", "melt and quench of the insulator on the channel with PET-MAD, 10 runs (295 atoms): 1,008 to 1,310 s each on 16 vCPUs (AMD EPYC, Intel Xeon).", "r²SCAN relaxation of the stack in the DFT code, 10 runs (391 atoms): 294 to 875 s each on 16 vCPUs (Intel Xeon)."]}